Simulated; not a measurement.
{"formula": "GaSF", "space_group": "P3m1", "property": "spin–orbit splittings at the band edges", "method": {"name": "r²SCAN with spin–orbit coupling", "program": "dft", "known_error": "In our tests on 11 semiconductors with no atom heavier than tellurium, r²SCAN's split-off energies were typically 5% under the measured ones (in Carrier and Wei, arXiv:cond-mat/0403409), while its gaps are usually too narrow, and its spin splittings have had only one test against measurement (Sakano et al., arXiv:1205.3005)."}, "notes": ["The bands, and so the gap, were made self-consistent with spin–orbit coupling, with no atom moved.", "The remaining notes are on the crystal's structure and ground state.", "The gap in r²SCAN+rVV10 is typically 20 to 30% too narrow, by our tests."], "structure": {"cell": {"a": 3.634, "c": 4.999}, "sites": [["Ga", "1a", 0, 0, 0], ["S", "1b", "1/3", "2/3", 0.1831], ["F", "1a", 0, 0, 0.6484]], "relaxed_in": "r²SCAN+rVV10", "starting_structure": "a calculated one from the Alexandria database"}, "values": {"r²SCAN_gap_without_the_coupling_eV": 3.83, "r²SCAN_gap_with_the_coupling_eV": 3.82, "valence_top_at": "H", "conduction_bottom_at": "Γ", "valence_spin_splitting_meV": 17, "conduction_spin_splitting_meV": 0, "conduction_spin_splitting_coefficient_α_eV_Å": "under 0.05"}, "ground_state": {"method": "r²SCAN+rVV10", "program": "dft", "energy_above_hull_meV_per_atom": 139, "magnetic_order": "none"}, "notes_on_the_results": {"notes": ["Without the coupling, neither edge is a threefold level that lies clear of the other bands, so no split-off energy is given.", "Spins at the valence edge: the band's two branches lie 17 meV apart, with their spins along [0 0 1]. The edge is a valley away from the k-points at which time reversal makes them meet, so it has no linear coefficient.", "Spins at the conduction edge: the band's two branches lie within 1 meV of each other. Near Γ they have no splitting that is linear in k, or one with a coefficient under 0.05 eV Å. The fit gives about 0.041, which is too small to be resolved here."]}, "run_times": {"this_property": ["r²SCAN single point, 2 runs (3 atoms): 5 s (240 k-points) and 6 s (800 k-points) on 4 vCPUs (AMD EPYC).", "r²SCAN single point with band energies, 2 runs (3 atoms, 240 k-points): 7 s (bands at 36 k-points) and 8 s (bands at 118 k-points) on 4 vCPUs (AMD EPYC).", "r²SCAN+SOC single point with band energies (3 atoms, 240 k-points, with a search for the band edges over many further k-points): 14 s on 4 vCPUs (AMD EPYC).", "Together these used 2.7 vCPU-minutes."]}}